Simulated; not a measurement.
{"formula": "MnSnF6", "space_group": "Fm-3m", "property": "band gap and magnetic moments under pressure", "method": {"name": "r²SCAN+U (U = 1.7 eV on Mn), from cells of slightly less and more volume with the shape and atoms relaxed, at 0 K", "program": "dft", "known_error": "In our tests of r²SCAN on nine mostly stiff crystals without moments, the gap's dE/d ln V was on average 1.0 eV from the measured one and its dE/dP 7 meV per GPa, though a soft crystal's error per GPa can be many times that, and those tests say nothing of a magnet's slopes."}, "notes": ["The slopes leave out spin–orbit coupling, which can change them.", "The remaining notes are on the crystal's structure and ground state.", "In our tests on five chlorides and bromides, the gap in r²SCAN with a U was up to 1.5 eV too narrow. We have tested no fluoride, whose gap may be several eV too narrow.", "r²SCAN+U can choose the wrong magnetic order, or give one to a crystal that really has none."], "caution": "Some of these results are doubtful; see the notes after them.", "values": {"gap_slope_with_pressure_meV_per_GPa": -60.4, "gap_slope_with_log_volume_eV": 4.72, "least_direct_gap_slope_with_log_volume_eV": 4.71, "log_moment_slope_with_log_volume": 0.04, "hydrostatic_bulk_modulus_GPa": 78.0}, "structure": {"cell": {"a": 8.143}, "sites": [["Mn", "4a", 0, 0, 0], ["Sn", "4b", 0.5, 0.5, 0.5], ["F", "24e", 0.258, 0, 0]], "relaxed_in": "r²SCAN+U (U = 1.7 eV on Mn)", "starting_structure": "a calculated one from the Alexandria database"}, "ground_state": {"method": "r²SCAN+U", "program": "dft", "energy_above_hull_meV_per_atom": 11, "band_gap_eV": 2.92, "band_gap_with_spin_orbit_eV": 2.93, "magnetic_order": "antiferromagnetic"}, "notes_on_the_results": {"notes": ["With 2% less and more volume (steps of 0.02 in ln V), and the shape and atoms relaxed, in the same magnetic order, the pressure changes by +1.65 and −1.48 GPa, which is a bulk modulus of 78.0 GPa.", "The r²SCAN+U gap changes by −93 meV when squeezed and by +96 meV when stretched, so dE/d ln V is 4.72 eV and dE/dP is −60.4 meV per GPa.", "The gap stays direct, so the least direct gap has nearly the same slope.", "The integral of the spin density's size, which is 0.62 μB per atom, changes by −0.07% when squeezed and by +0.07% when stretched, so d ln m/d ln V is 0.04.", "Its elastic constants didn't settle whether the structure is mechanically stable, and these results are for it with its symmetry kept.", "The remaining notes are on the crystal's structure and ground state.", "The crystal lies 11 meV per atom above another structure of this formula, one from the Materials Project in space group R-3."]}, "run_times": {"this_property": ["r²SCAN+U relaxation in a fixed cell, 5 runs (16 atoms, 150 k-points, spin-polarised): from 8 s (1 step) to 14 s (3 steps) on 16 vCPUs (AMD EPYC), summing to 52 s.", "r²SCAN+U single point with band energies, 3 runs (16 atoms, 150 k-points, spin-polarised): from 8 s (bands at 16 k-points) to 9 s (bands at 15 k-points) on 16 vCPUs (AMD EPYC), summing to 25 s.", "Together these used 21 vCPU-minutes."]}}